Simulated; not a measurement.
{"formula": "Hf3Cu6Ga5", "space_group": "Immm", "property": "optical response and colour of a metal", "method": {"name": "r²SCAN", "program": "dft", "known_error": "In our tests on 21 metals, its reflectance near 633 nm missed the measured one by 4 percentage points in the median, but by 19 to 28 in copper, TiN and AuAl₂, and in an earlier test by 38 in VN."}, "notes": ["The spectrum is that of independent particles, without local fields or spin–orbit coupling. The free electrons' damping isn't calculated, but taken as 0.1 eV. The transitions between bands are smeared by 0.1 eV, and their lifetimes, which would smooth peaks and dips, are left out.", "A reflectance is a flat surface's at normal incidence, and the colour is that of its mirror reflection in daylight. They and ε are means over polarisations. The film is free-standing and has that mean ε, and the sunlight is AM1.5G. The sphere is far smaller than the wavelength, and a value for a range is a mean over photon energy. The dip is the lowest clear local minimum from 390 to 750 nm, and its place is only rough.", "r²SCAN puts the filled d bands of Cu too high, so any transitions from them begin too low, in a true metal by some tenths of an eV.", "The lowest plasmon is taken as the first energy at which ε₁ rises through zero with an ε₂ under 2, or under 5 if that zero is sharp. The strongest peak of energy loss can lie far higher. Over 8 eV ε₁ often grazes zero, so the plasmon can be many eV wide, and another zero could have counted. Its energy hasn't been tested against measurement."], "values": {"unscreened_plasma_energy_of_free_electrons_eV": 3.6, "least_unscreened_plasma_energy_over_polarisations_eV": 3.02, "polarisation_of_plasmon_and_onset": "along a", "lowest_plasmon_eV": 14.94, "interband_onset_eV": null, "reflectance_percent": {"450 nm": 44, "550 nm": 50, "633 nm": 52, "650 nm": 52}, "permittivity_at_633_nm": {"ε1": -0.56, "ε2": 18}, "dip_in_reflectance": {"wavelength_nm": 400, "reflectance_percent": 41}, "interband_ε2": {"0.5 eV": 68, "0.75 eV": 48, "1 eV": 35, "1.25 eV": 29, "1.5 eV": 25, "2 eV": 17, "3 eV": 12, "5 eV": 11}, "plasmonic_quality_−ε1/ε2_at_633_nm": 0.03, "colour_CIELAB": {"L*": 76, "a*": -1, "b*": 6, "C*": 7}, "sunlight_absorbed_by_an_opaque_piece_percent": 43, "daylight_through_a_10_nm_film_percent": 28, "width_of_hyperbolic_range_eV": 0.0, "absorption_of_a_small_sphere_in_water_um2_per_um3": {"400 to 700 nm": 17, "700 to 1350 nm": 5.6}, "mean_interband_ε2_from_800_to_2500_nm": 39}, "structure": {"cell": {"a": 4.048, "b": 8.746, "c": 11.663}, "sites": [["Hf", "2a", 0, 0, 0], ["Hf", "4i", 0, 0, 0.2969], ["Cu", "4h", 0, 0.1743, 0.5], ["Cu", "8l", 0, 0.28, 0.135], ["Ga", "2d", 0.5, 0, 0.5], ["Ga", "8l", 0, 0.3583, 0.3424]], "relaxed_in": "r²SCAN", "starting_structure": "a guess, made by putting other elements into another crystal's structure, and relaxing or resizing it with learned potentials"}, "ground_state": {"method": "r²SCAN", "program": "dft", "energy_above_hull_meV_per_atom": 13, "magnetic_order": "none"}, "notes_on_the_results": {"notes": ["The free electrons' plasma energy is 3.60 eV (4.0 along a, 3.7 along b and 3.0 along c). The plasmon is given for light polarised along a, where the crystal conducts best. That polarisation's ε₁ first rises through zero at 1.78 eV, but with an ε₂ of 15 that is too damped to count as a plasmon. The lowest zero that is sharp, or has little loss, is the plasmon at 14.94 eV.", "For light polarised along a, the ε₂ of the transitions between bands is already over 1 at 0.3 eV, the lowest energy that is looked at, so no onset is given. A clear window, in which it stays under 1 just above the plasmon, is looked for only where the plasmon lies under 5 eV.", "At 633 nm, by axis, ε is 1.2 + 16i along a, −3.1 + 20i along b and 0.21 + 17i along c. Depending on the polarisation, it reflects 49% along a, 57% along b and 51% along c, a contrast of 8 points.", "The absorption of a small sphere of it in water has no strong, clear peak between 0.5 and 5 eV, but rises to 47 μm² per μm³ by 5 eV. The sphere's plasmon needs ε₁ near −3.5 and a small ε₂.", "From 1.79 eV to 2.86 eV, ε₁ is negative for one polarisation and positive for another, and that is the widest of several such stretches. But to count as hyperbolic it has to be larger in size than ε₂ in both, and no such range is 0.05 eV wide. Within that stretch it comes nearest at 2.59 eV, where ε is 3.8 + 12i along a, −3.6 + 11i along b and 2.6 + 13i along c."]}, "run_times": {"this_property": ["r²SCAN single point with independent-particle optics (14 atoms, 288 k-points, 144-point k-mesh for the optics, 209 bands, k·p interpolation between the k-points): 4.0 min on 4 vCPUs (Intel Xeon)."]}}